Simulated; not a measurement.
{"step": "cyclo[C(CH3)CH2CH2CHCH]* → MeCpH* + H*", "abbreviations": {"MeCpH": "1-methylcyclopentadiene, C6H8"}, "face": "Ir(211)", "about": "Part of a network of reactions for the thermal atomic layer deposition of Ir on itself. The slab was cut from the crystal at rev-vdW-DF2's lattice (a = 3.859 Å), and is 8.5 Å thick, with its lowest 50% of atoms held. It has (111) terraces three atoms wide, between (100) steps. In rev-vdW-DF2's tests of this slab with Cl, CO and an adatom, a finer k-mesh than the energies' moved an energy of adsorption by up to 0.008 eV (0.4%), a wider cell (where the site was the same) by 0.009 eV (0.5%), and more held layers by 0.02 eV (1.2%), where the percentages are of those energies' mean size.", "method": "Plane-wave PAW DFT in our DFT code. rev-vdW-DF2 made the structures and vibrations, from starts that learned potentials proposed, and r²SCAN+rVV10, optB88-vdW and RPBE are single points on those structures. optB88-vdW is close kin to rev-vdW-DF2, so their agreement shows little, and RPBE has no dispersion, so it binds large fragments too weakly. A star marks what is adsorbed. Each fragment is alone in its cell on a clean face, where a film that grows is crowded and rough. Energies are electronic, with no zero-point energy unless they say so. The slab is Ir72, with its lowest 36 atoms held, in a cell of 1.09 nm² by 25 Å, with a dipole correction. Its k-mesh is 2×2 shifted for structures and 3×3 shifted for energies, which are extrapolated from a Gaussian smearing of 0.2 eV. Each energy had a search for lower electronic states. rev-vdW-DF2's also tested for a magnet, and the other methods have spin only where it found one. Wavenumbers are with the slab held still, so by the reduced mass the stretch of a bond to one of its atoms is too low, by up to about half where that atom is much the lighter. Reactants and products are each at their lowest found, and apart, from runs that aren't among those timed here. Atoms count as bonded within 1.22 times the sum of their covalent radii plus 0.1 Å, and hollows of different stacking aren't told apart.", "search": "The learned potential PET-MAD began 18 scans and 40 guesses with the bonds half made, and refined the lowest, which it also tried at 24 other places. Another learned potential climbed from 32 copies of the lowest tops. DFT tried 2 of the lowest paths, and a lower one may exist. Moves between sites and conformers are taken to be faster than the step. One calculator jumped between all these structures, which is the likely cause of any warning on its trajectory's energy.", "known_errors": ["Against 15 barriers of small molecules on Ru, Rh, Ir and NiAl, derived from measurements (three are those of functionals that match molecular beams, one of them RPBE), the mean absolute error was 0.41 eV (46% of the mean size) in rev-vdW-DF2, 0.50 (55%) in r²SCAN+rVV10, 0.35 (39%) in optB88-vdW and 0.16 (18%) in RPBE. On average rev-vdW-DF2 put the 7 from the gas 0.56 eV (77%) too low, the 5 splittings on the surface 0.29 eV (31%) too low and the 3 recombinations 0.28 eV (22%) too high. In rev-vdW-DF2, 29 differences between them of over 0.2 eV (0.87 on average) were 58% off, and 86% had the right sign. So rev-vdW-DF2 missed our pass mark (0.2 eV and 25%, with differences under 50% off and 85% right in sign). RPBE met it. Trends between faces are barely tested. No measured case had a halogen, a precursor or a large ligand, or was on Mo or a silicide.", "A random 162 steps were searched again on PET-MAD alone, about three times as hard and from another seed. In rev-vdW-DF2 its top was over 0.1 eV lower (about 14% of a typical barrier) in 24, and that much higher in 11. Only 10 of the lower ones were converged saddles that lead to the products, and those were at most 0.5 eV lower.", "As a test of the program alone, VASP made r²SCAN+rVV10 single points on the same structures for 1099 steps of smaller fragments without spin. Its barriers differed from our DFT code's by a mean 0.004 eV (0.6% of their mean size), and by at most 0.03."], "outcome": "The top is a saddle that was converged on DFT's forces, with a negative curvature along its mode. DFT relaxations from its two sides gave the structures before and after it. Those could stop at 0.05 eV/Å, so either may be a shelf and no true minimum.", "top_above_the_reactants_eV": {"rev-vdW-DF2": 0.1, "r²SCAN+rVV10": 0.03, "optB88-vdW": 0.22, "RPBE": 0.33, "range": "0.30 eV, 176% of their mean size (0.19 eV without RPBE)"}, "reaction_energy_eV": {"rev-vdW-DF2": -0.83, "r²SCAN+rVV10": -0.96, "optB88-vdW": -0.73, "RPBE": -0.6, "range": "0.36 eV, 46% of their mean size (0.23 eV without RPBE)", "signs": "agree"}, "rates": {"about": "By transition-state theory, at kT/h over the highest in free energy of the top and the two sides, with no tunnelling, diffusion or count of equivalent paths. Where two fragments meet, a constant is per site, and is to be multiplied by both coverages. The adsorbate's atoms vibrate harmonically on a rigid slab, with imaginary modes and those under 50 cm⁻¹ raised to that, which understates the entropy of what is loosely bound.", "°C": [200, 300, 400], "forward": {"rev-vdW-DF2_zero_point_change_to_the_top_eV": -0.13, "rev-vdW-DF2_prefactor_over_the_top_at_300_°C_per_s": "1.3e+12", "log10_rate_constant_per_s": {"rev-vdW-DF2": [12.4, 12.4, 12.4], "r²SCAN+rVV10": [13.0, 13.0, 12.9], "optB88-vdW": [11.1, 11.3, 11.5], "RPBE": [9.9, 10.4, 10.7], "range": [3.1, 2.6, 2.2], "range_without_RPBE": [1.9, 1.7, 1.4]}}, "backward": {"rev-vdW-DF2_zero_point_change_to_the_top_eV": 0.0, "rev-vdW-DF2_prefactor_over_the_top_at_300_°C_per_s": "7.5e+12", "log10_rate_constant_per_s": {"rev-vdW-DF2": [2.9, 4.7, 5.9], "r²SCAN+rVV10": [2.2, 4.2, 5.5], "optB88-vdW": [2.7, 4.5, 5.8], "RPBE": [3.0, 4.7, 6.0], "range": [0.8, 0.5, 0.5], "range_without_RPBE": [0.7, 0.5, 0.4]}}}, "in_rev-vdW-DF2": {"apart": {"cyclo[C(CH3)CH2CH2CHCH]*": "C to 1 Ir (×3)", "MeCpH*": "C to 1 Ir (×4)", "H*": "H to 2 Ir"}, "along_the_path": {"before": {"eV_against_the_top_on_the_structures_mesh": -0.02, "parting_C10–H11_Å": 1.25, "bonded": "C to 1 Ir (×4); H to 1 Ir"}, "top": {"eV_against_the_top_on_the_structures_mesh": 0.0, "parting_C10–H11_Å": 1.4, "bonded": "C to 1 Ir (×4); H to 1 Ir"}, "after": {"eV_against_the_top_on_the_structures_mesh": -0.49, "parting_C10–H11_Å": 2.31, "bonded": "C to 1 Ir (×4); H to 2 Ir"}}, "at_the_top": {"bonds_to_the_slab_Å": {"C5–Ir(s)": [2.17], "C6–Ir(s)": [2.18], "C8–Ir(s)": [2.14], "C10–Ir(s)": [2.27], "H11–Ir(s)": [1.74]}, "own_bonds_Å": {"C1–C5": 1.5, "C5–C6": 1.44, "C6–C8": 1.49, "C8–C10": 1.48, "C10–H11": 1.4, "C5–C13": 1.53, "C10–C13": 1.53}, "bader_charge_e": 0.02, "bader_charges_e": {"C1": 0.03, "C5": -0.07, "C6": -0.1, "C8": -0.09, "C10": -0.09, "C13": 0.04}, "work_function_eV": {"clean": 5.53, "with_it": 4.42}, "d_band_centre_of_the_bonded_atoms_when_clean_eV": -1.9, "largest_move_of_a_slab_atom_Å": 0.12, "wavenumbers_cm-1": "573i 75 106 127 205 226 260 323 366 416 491 576 624 679 749 821 832 880 902 919 931 968 1009 1027 1088 1129 1146 1197 1237 1270 1281 1348 1372 1401 1408 1428 1697 2876 2890 2927 2939 2987 3050 3075 3086", "structure_Å": "C1 0.00 0.00 2.65; H2 -1.08 -0.18 2.51; H3 0.19 0.09 3.73; H4 0.25 0.96 2.18; C5 0.83 -1.12 2.07; C6 0.46 -2.51 2.11; H7 -0.49 -2.88 2.49; C8 1.68 -3.35 2.11; H9 1.71 -4.31 2.63; C10 2.85 -2.45 2.07; H11 3.46 -2.31 0.82; H12 3.76 -2.76 2.60; C13 2.34 -1.02 2.26; H14 2.83 -0.28 1.61; H15 2.54 -0.72 3.31; Ir(s) 0.26 -1.75 0.08; Ir(s) 2.42 -3.51 0.11"}}, "run_times": ["a search for a fragment's poses with the learned potential PET-MAD (87 atoms): 791 s on 16 vCPUs (Intel Xeon).", "a search for a step's saddles with the learned potential PET-MAD (87 atoms): 1,492 s on 16 vCPUs (Intel Xeon).", "rev-vdW-DF2 search for a saddle and its ends in our DFT code, with the learned potential PET-MAD choosing the steps (87 atoms): 1,888 s on 16 vCPUs (Intel Xeon).", "rev-vdW-DF2 relaxation of a slab in our DFT code (72 atoms): 37 s on 16 vCPUs (AMD EPYC).", "rev-vdW-DF2 single point on a slab in our DFT code, with a search for lower electronic states, 3 runs (72 to 87 atoms): 23 to 385 s each on 16 vCPUs (AMD EPYC).", "r²SCAN+rVV10 single point on a slab in our DFT code, with a search for lower electronic states, 2 runs (72 to 87 atoms): 120 to 169 s each on 16 vCPUs (AMD EPYC).", "optB88-vdW single point on a slab in our DFT code, with a search for lower electronic states, 2 runs (72 to 87 atoms): 48 to 78 s each on 16 vCPUs (AMD EPYC).", "RPBE single point on a slab in our DFT code, with a search for lower electronic states, 2 runs (72 to 87 atoms): 37 to 140 s each on 16 vCPUs (AMD EPYC, Intel Xeon).", "searches for saddles and their ends with a learned potential, and not DFT (87 atoms): 32 s on one shared H100.", "rev-vdW-DF2 force constants of an adsorbate by finite differences in our DFT code, 3 runs (87 atoms): 1,012 to 2,068 s each on 16 vCPUs (Intel Xeon)."]}